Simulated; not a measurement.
{"formula": "ZnWO4", "space_group": "P2_1/c", "property": "elastic stiffness", "method": {"name": "r²SCAN, from the stresses under strains of about 1% with the atoms relaxed, at 0 K", "program": "dft", "known_error": "In our tests of r²SCAN on semiconductors and insulators without moments, the bulk modulus was typically 6% from the measured one (167 crystals), and the shear modulus 4%, mostly too high (57)."}, "notes": ["The constants are the independent ones, in Voigt's notation, with x along a and y in the plane of a and b.", "The first three moduli are a polycrystal's, as Hill's means of Reuss's and Voigt's bounds, and they give the sound speeds and the Debye temperature. The hydrostatic bulk modulus is a single crystal's, in the limit of zero pressure. The minimum conductivity is Cahill's estimate of what vibrations alone would carry in the same solid fully disordered, at high temperature, and isn't the crystal's.", "An elastically stable crystal can still have unstable vibrations.", "The values leave out spin–orbit coupling."], "caution": "The crystal's structure or ground state is in some doubt; see the notes after the results.", "values": {"bulk_modulus_GPa": 185, "shear_modulus_GPa": 84.6, "young_modulus_GPa": 220, "poisson_ratio": 0.3, "elastically_stable": true, "elastic_constants_GPa": {"C11": 258, "C12": 130, "C13": 136, "C22": 236, "C23": 170, "C33": 329, "C44": 150, "C55": 78.7, "C66": 125, "C15": 28.1, "C25": -19.9, "C35": -30.5, "C46": -55.5}, "density_g_per_cm3": 7.8, "hydrostatic_bulk_modulus_GPa": 182, "bulk_modulus_bounds_GPa": [182, 188], "shear_modulus_bounds_GPa": [72.8, 96.4], "universal_anisotropy_index": 1.7, "bulk_over_shear_modulus": 2.19, "young_moduli_along_x_y_z_GPa": [154, 126, 187], "linear_compressibilities_along_x_y_z_per_TPa": [2.16, 2.41, 0.92], "longitudinal_sound_speed_km_per_s": 6.18, "transverse_sound_speed_km_per_s": 3.29, "mean_sound_speed_km_per_s": 3.68, "debye_temperature_K": 491, "minimum_lattice_thermal_conductivity_W_per_m_K": 1.4}, "measured": ["Measured on ZnWO4 (wolframite, P2/c): bulk modulus 145 GPa.", "Measured on ZnWO4 (wolframite, P2/c): bulk modulus 145 GPa (powder, high-pressure x-ray diffraction).", "Measured on ZnWO4 (sanmartinite, P2/c): density 7.872 g/cm³ (X-ray density).", "Measured on ZnWO4 (P2/c): density 7.8 g/cm³ (experimental density).", "Measured on ZnWO4 (sanmartinite (wolframite type), P2/c): density 7.872 g/cm³ (298 K, X-ray density, X-ray diffraction)."], "structure": {"cell": {"a": 5.543, "b": 4.673, "c": 5.565, "beta": 112.39}, "sites": [["Zn", "2a", 0, 0, 0], ["W", "2d", 0.5, 0, 0.5], ["O", "4e", 0.1815, 0.1894, 0.3835], ["O", "4e", 0.3667, 0.7208, 0.6833]], "relaxed_in": "r²SCAN", "starting_structure": "a calculated one from the Alexandria database"}, "ground_state": {"method": "r²SCAN", "program": "dft", "energy_above_hull_meV_per_atom": 105, "magnetic_order": "none"}, "notes_on_the_results": {"notes": ["The remaining notes are on the crystal's structure and ground state.", "The crystal lies 105 meV per atom above another structure of this formula, a measured one (COD 1520641) in space group P2/c.", "At its size, the gap in r²SCAN is typically 20 to 40% too narrow, by our tests, and can be under half the real one."]}, "run_times": {"this_property": ["r²SCAN relaxation in a fixed cell for the elastic constants, 9 runs (12 atoms, 150 k-points): from 5 s (3 steps) to 15 s (4 steps) on 16 vCPUs (AMD EPYC), summing to 92 s."]}}